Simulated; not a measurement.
{"formula": "PdAgAl2", "space_group": "P4/mmm", "property": "relaxed structure and formation energy", "method": {"name": "r²SCAN", "program": "dft", "known_error": "On alloys and other crystals with few anions or none in our tests, it missed measured formation enthalpies by 0.05 eV per atom and volumes by 1.5% on average. Its competing phases and elements may have used any of our builds. Put on one zero, their energies agreed within 0.13 meV per atom in nine of ten, but about one magnetic run in fifty ended in another state."}, "notes": ["A learned potential took the relaxation's first steps, and DFT finished it. No distortion of lower symmetry was looked for, except any that an order of spins or orbitals brings, so the crystal may be unstable against one.", "The hull is built from a list of measured and predicted phases of these elements, in the same method. Most of those were relaxed by a learned potential and then loosely by DFT, which in a few left the potential's cell as it was.", "In our tests the cohesive energies of 22 transition metals missed by 0.4 eV per atom on average, and a compound carries its elements' errors in proportion.", "The states at the Fermi level are averaged over about 0.1 eV.", "The formation energy is relative to fcc Pd (ferromagnetic in r²SCAN, unlike the real metal; the moments lower that metal by about 10 meV per Pd atom), fcc Ag and fcc Al.", "Our list of phases has no other structure of this formula, so none was compared."], "structure": {"cell": {"a": 4.374, "c": 3.138}, "sites": [["Pd", "1a", 0, 0, 0], ["Ag", "1c", 0.5, 0.5, 0], ["Al", "2e", 0, 0.5, 0.5]], "relaxed_in": "r²SCAN", "before_relaxation": {"source": "a calculated one from the Alexandria database", "space_group": "P4/mmm", "cell": {"a": 4.331, "c": 3.289}, "sites": [["Pd", "1a", 0, 0, 0], ["Ag", "1c", 0.5, 0.5, 0], ["Al", "2e", 0, 0.5, 0.5]]}}, "values": {"formation_energy_eV_per_atom": -0.44, "energy_above_hull_meV_per_atom": 84, "cohesive_energy_eV_per_atom": 3.98, "band_gap_eV": 0.0, "states_at_fermi_level_per_eV_per_atom": 0.2, "unenhanced_sommerfeld_coefficient_mJ_per_K2_per_mol_of_atoms": 0.47, "density_g_per_cm3": 7.42, "volume_Å3_per_atom": 15.01, "magnetic_order": "none", "dimensions_of_bonding": 3, "is_polar": false, "nearest_neighbours_Å": {"Ag–Al": 2.69, "Pd–Al": 2.69}, "neighbours": {"Pd": "8 Al at 2.69 Å, 4 Ag at 3.09 Å and 2 Pd at 3.14 Å", "Ag": "8 Al at 2.69 Å, 4 Pd at 3.09 Å and 2 Ag at 3.14 Å", "Al": "4 Pd at 2.69 Å, 4 Ag at 2.69 Å and 6 Al (4 at 3.09 and 2 at 3.14 Å)"}, "lowest_mixture_of_other_formulas": [{"formula": "Pd2Al3", "space_group": "P-3m1", "share_of_atoms": 0.532, "formation_energy_eV_per_atom": -0.804, "structure_is_from": "the Materials Project"}, {"formula": "Ag3Al", "space_group": "R3", "share_of_atoms": 0.333, "formation_energy_eV_per_atom": -0.064, "structure_is_from": "the Materials Project"}, {"formula": "Pd8Al21", "space_group": "I4_1/a", "share_of_atoms": 0.134, "formation_energy_eV_per_atom": -0.556, "structure_is_from": "the Materials Project"}], "energy_above_that_mixture_meV_per_atom": 84}, "notes_on_the_results": {"notes": ["No lower state came from starting with parallel spins."]}, "run_times": {"relaxation_and_ground_state": ["The learned potential PET-MAD, first guess at the structure, which DFT may not use (4 atoms): 11 s on 4 vCPUs (Intel Xeon).", "r²SCAN single point, 4 runs (4 atoms): from 6 s (144 k-points, spin-polarised) to 10 s (504 k-points, light settings) on 4 vCPUs (Intel Xeon), summing to 33 s.", "r²SCAN relaxation (4 atoms, 576 k-points, 5 steps): 10 s on 4 vCPUs (Intel Xeon).", "r²SCAN relaxation (4 atoms, 3,388 k-points, 7 steps): 11 s on 16 vCPUs (Intel Xeon).", "r²SCAN single point with band energies (4 atoms, 784 k-points, bands at 328 k-points): 14 s on 4 vCPUs (Intel Xeon).", "Together these used 7.5 vCPU-minutes."]}}